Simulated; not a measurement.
{"formula": "Sc2CuGa9", "space_group": "P4/mmm", "property": "optical response and colour of a metal", "method": {"name": "r²SCAN", "program": "dft", "known_error": "In our tests on 21 metals, its reflectance near 633 nm missed the measured one by 4 percentage points in the median, but by 19 to 28 in copper, TiN and AuAl₂, and in an earlier test by 38 in VN."}, "notes": ["The spectrum is that of independent particles, without local fields or spin–orbit coupling. The free electrons' damping isn't calculated, but taken as 0.1 eV. The transitions between bands are smeared by 0.1 eV, and their lifetimes, which would smooth peaks and dips, are left out.", "A reflectance is a flat surface's at normal incidence, and the colour is that of its mirror reflection in daylight. They and ε are means over polarisations. The film is free-standing and has that mean ε, and the sunlight is AM1.5G. The sphere is far smaller than the wavelength, and a value for a range is a mean over photon energy.", "The lowest plasmon is taken as the first energy at which ε₁ rises through zero with an ε₂ under 2, or under 5 if that zero is sharp. The strongest peak of energy loss can lie far higher. Over 8 eV ε₁ often grazes zero, so the plasmon can be many eV wide, and another zero could have counted. Its energy hasn't been tested against measurement."], "values": {"unscreened_plasma_energy_of_free_electrons_eV": 5.54, "least_unscreened_plasma_energy_over_polarisations_eV": 4.61, "polarisation_of_plasmon_and_onset": "across c", "lowest_plasmon_eV": 14.41, "interband_onset_eV": null, "reflectance_percent": {"450 nm": 74, "550 nm": 75, "633 nm": 75, "650 nm": 75}, "permittivity_at_633_nm": {"ε1": -24, "ε2": 41}, "interband_ε2": {"0.5 eV": 72, "0.75 eV": 72, "1 eV": 73, "1.25 eV": 64, "1.5 eV": 63, "2 eV": 39, "3 eV": 15, "5 eV": 7.4}, "plasmonic_quality_−ε1/ε2_at_633_nm": 0.57, "colour_CIELAB": {"L*": 89, "a*": 0, "b*": 1, "C*": 1}, "sunlight_absorbed_by_an_opaque_piece_percent": 26, "daylight_through_a_10_nm_film_percent": 10, "width_of_hyperbolic_range_eV": 0.0, "absorption_of_a_small_sphere_in_water_um2_per_um3": {"400 to 700 nm": 7.9, "700 to 1350 nm": 2.2}, "mean_interband_ε2_from_800_to_2500_nm": 69}, "structure": {"cell": {"a": 4.052, "c": 12.011}, "sites": [["Sc", "2g", 0, 0, 0.3272], ["Cu", "1a", 0, 0, 0], ["Ga", "1c", 0.5, 0.5, 0], ["Ga", "2e", 0, 0.5, 0.5], ["Ga", "2h", 0.5, 0.5, 0.3373], ["Ga", "4i", 0, 0.5, 0.1514]], "relaxed_in": "r²SCAN", "starting_structure": "a calculated one from the Alexandria database"}, "ground_state": {"method": "r²SCAN", "program": "dft", "energy_above_hull_meV_per_atom": 80, "magnetic_order": "none"}, "notes_on_the_results": {"notes": ["The free electrons' plasma energy is 5.54 eV (5.9 across c and 4.6 along c). The plasmon is given for light polarised across c, where the crystal conducts best. With the transitions between bands, the lowest plasmon lies at 14.41 eV, where that polarisation's ε₁ rises through zero and ε₂, with the free electrons' part, is 0.14.", "For light polarised across c, the ε₂ of the transitions between bands is already over 1 at 0.3 eV, the lowest energy that is looked at, so no onset is given. A clear window, in which it stays under 1 just above the plasmon, is looked for only where the plasmon lies under 5 eV.", "At 633 nm, depending on the polarisation, it reflects 73% across c and 78% along c, a contrast of 5 points.", "The absorption of a small sphere of it in water has no strong, clear peak between 0.5 and 5 eV, but rises to 49 μm² per μm³ by 5 eV. The sphere's plasmon needs ε₁ near −3.5 and a small ε₂.", "From 0.55 eV to 1.36 eV, ε₁ is negative for one polarisation and positive for another. But to count as hyperbolic it has to be larger in size than ε₂ in both, and no such range is 0.05 eV wide. Within that stretch it comes nearest at 0.72 eV, where ε is −35 + 73i across c and 22 + 92i along c."]}, "run_times": {"this_property": ["r²SCAN single point with independent-particle optics (12 atoms, 324 k-points, 162-point k-mesh for the optics, 149 bands, k·p interpolation between the k-points): 62 s on 4 vCPUs (AMD EPYC)."]}}